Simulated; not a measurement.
{"formula": "SrPdSn", "space_group": "P-62m", "property": "Mössbauer parameters", "of": {"nucleus": "119Sn"}, "method": {"name": "r²SCAN", "program": "dft", "known_error": "In our tests its isomer shifts missed 27 measured ones by 0.12 mm/s on average, and its splittings were typically a quarter off, and too large for tin(II)."}, "notes": ["The parameters are for atoms at rest. Velocities are for the γ ray of 23.87 keV. The splitting has the sign of eQVzz, for the excited level's tabulated quadrupole moment Q of −132 mb (Stone, IAEA, INDC(NDS)-0833, 2021).", "The isomer shift is against CaSnO₃ or SnO₂, from the density at the nucleus by a straight line that is fitted to the measured shifts of 27 sites. How well it ranks similar crystals hasn't been tested.", "Spin–orbit coupling is left out, which can move the gradients at and beside Sn. In our tests it moved some heavy elements' by next to nothing, and Bi's in Bi₂Se₃ by over half."], "values": {"sites": {"Sn": {"isomer_shift_mm_per_s": 1.95, "quadrupole_splitting_mm_per_s": -0.85, "Vzz_1e21_V_per_m2": 9.92, "asymmetry": 0.46, "Vzz_axis": "at right angles to c"}}}, "structure": {"cell": {"a": 7.631, "c": 4.374}, "sites": [["Sr", "3f", 0.4143, 0, 0], ["Pd", "1a", 0, 0, 0], ["Pd", "2d", "1/3", "2/3", 0.5], ["Sn", "3g", 0.7568, 0, 0.5]], "relaxed_in": "r²SCAN", "starting_structure": "a calculated one from the Alexandria database"}, "ground_state": {"method": "r²SCAN", "program": "dft", "energy_above_hull_meV_per_atom": 57, "magnetic_order": "none"}, "notes_on_the_results": {"notes": ["By Löwdin's projections, Sn's valence shell holds 1.34 s and 2.79 p electrons, of which the p orbital along the axis of Vzz holds 0.82 electrons, and the two across it 0.98 each on average. These counts move charge from anions to cations, so they compare only between sites with like neighbours, and to about 0.03 electron. In our tests an imbalance of under 0.2 electron followed the gradient poorly. In a few test crystals an s electron was worth about +3.6 mm/s of shift, and a p electron −0.4.", "The remaining notes are on the crystal's structure and ground state.", "The crystal lies 57 meV per atom above another structure of this formula, one from Alexandria in space group P2_1/c."]}, "run_times": {"this_property": ["r²SCAN single point with electric field gradients (9 atoms, 2,299 k-points): 11 s on 16 vCPUs (AMD EPYC).", "r²SCAN single point with electric field gradients (9 atoms, 1,215 k-points): 63 s on 4 vCPUs (Intel Xeon).", "r²SCAN single point (9 atoms, 588 k-points): 48 s on 4 vCPUs (Intel Xeon).", "Together these used 10 vCPU-minutes."]}}